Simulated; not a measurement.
{"formula": "Fe19Ge12", "space_group": "C2", "property": "relaxed structure and formation energy", "method": {"name": "r²SCAN", "program": "dft", "known_error": "On magnetic metals in our tests, it missed measured formation enthalpies by 0.08 eV per atom and volumes by 2% on average. Its competing phases and elements may have used any of our builds. Put on one zero, their energies agreed within 0.13 meV per atom in nine of ten, but about one magnetic run in fifty ended in another state."}, "notes": ["A learned potential took the relaxation's first steps, and DFT finished it. No distortion of lower symmetry was looked for, except any that an order of spins or orbitals brings, so the crystal may be unstable against one.", "The hull is built from a list of measured and predicted phases of these elements, in the same method. Most of those were relaxed by a learned potential and then loosely by DFT, which in a few left the potential's cell as it was.", "In our tests the cohesive energies of 22 transition metals missed by 0.4 eV per atom on average, and a compound carries its elements' errors in proportion.", "The states at the Fermi level are averaged over about 0.1 eV.", "A label such as Fe1 counts that element's sites, in the structure's order.", "The formation energy is relative to ferromagnetic bcc Fe and diamond Ge.", "Our list of phases has no other structure of this formula, so none was compared.", "r²SCAN puts the magnetic metals Cr, Fe and Co too low in energy beside many of their compounds, so one that has been made can seem unstable, most of all where that element is among its competing phases. In our tests, the formation energies of CoSb, Co₂P, Zr₂Co, HfCo₂, FeGe, FeSi and Cr₃Si lay about 0.1 to 0.2 eV per atom above measured ones, but those of Pt's alloys with Cr or Fe (CrPt₃, FePt, FePt₃ and Fe₃Pt) lay about as far below.", "r²SCAN can give a metal moments that are too large, or that the real one lacks, and can choose the wrong order."], "structure": {"cell": {"a": 11.932, "b": 6.928, "c": 9.984, "beta": 90.96}, "sites": [["Fe", "2a", 0, 0, 0], ["Fe", "4c", -0.0045, 0.6567, 0.751], ["Fe", "4c", 0.0013, 0.3359, 0.6248], ["Fe", "4c", 0.0091, 0.3213, 0.875], ["Fe", "4c", 0.155, 0.8236, 0.8751], ["Fe", "4c", 0.1658, 0.8196, 0.1255], ["Fe", "4c", 0.1686, 0.1485, 0.7542], ["Fe", "4c", 0.166, 0.8233, 0.6252], ["Fe", "4c", 0.1722, 0.4931, 0.4832], ["Fe", "4c", 0.1703, 0.8129, 0.3751], ["Ge", "2a", 0, 0.638, 0], ["Ge", "2b", 0, 0.6827, 0.5], ["Ge", "4c", 0.0189, 0.0095, 0.2561], ["Ge", "4c", 0.1464, 0.1424, 0.4962], ["Ge", "4c", 0.1672, 0.4433, 0.2317], ["Ge", "4c", 0.1813, 0.1633, 0.0102], ["Ge", "4c", 0.181, 0.5028, 0.7469]], "relaxed_in": "r²SCAN", "before_relaxation": {"source": "a guess, made by putting other elements into another crystal's structure, and relaxing or resizing it with learned potentials", "space_group": "C2", "cell": {"a": 11.923, "b": 6.867, "c": 9.956, "beta": 90.2}, "sites": [["Fe", "2a", 0, 0, 0], ["Fe", "4c", 0.0002, 0.6552, 0.7508], ["Fe", "4c", 0.0034, 0.335, 0.6256], ["Fe", "4c", 0.0052, 0.3231, 0.8746], ["Fe", "4c", 0.1581, 0.8312, 0.8749], ["Fe", "4c", 0.1634, 0.8159, 0.125], ["Fe", "4c", 0.1662, 0.1557, 0.7529], ["Fe", "4c", 0.1672, 0.8195, 0.625], ["Fe", "4c", 0.1698, 0.4839, 0.5002], ["Fe", "4c", 0.1705, 0.808, 0.3749], ["Ge", "2a", 0, 0.6382, 0], ["Ge", "2b", 0, 0.6852, 0.5], ["Ge", "4c", 0.0191, 0.0086, 0.2576], ["Ge", "4c", 0.1461, 0.1342, 0.4936], ["Ge", "4c", 0.1673, 0.4513, 0.2406], ["Ge", "4c", 0.1797, 0.1695, 0.01], ["Ge", "4c", 0.1865, 0.5072, 0.7595]]}}, "values": {"formation_energy_eV_per_atom": 0.002, "energy_above_hull_meV_per_atom": 64, "cohesive_energy_eV_per_atom": 4.36, "band_gap_eV": 0.0, "states_at_fermi_level_per_eV_per_atom": 0.51, "unenhanced_sommerfeld_coefficient_mJ_per_K2_per_mol_of_atoms": 1.21, "density_g_per_cm3": 7.78, "volume_Å3_per_atom": 13.31, "magnetic_order": "ferromagnetic", "kind_of_order_is_decided_in_this_method": true, "net_moment_μB_per_formula_unit": 46.05, "dimensions_of_bonding": 3, "is_polar": true, "nearest_neighbours_Å": {"Fe–Ge": 2.4, "Fe–Fe": 2.47}, "neighbours": {"Fe1, Fe7 and Fe9": "5 Ge at 2.40 to 2.63 Å and 6 Fe at 2.47 to 2.73 Å", "Fe2": "5 Ge at 2.45 to 2.51 Å and 6 Fe at 2.53 to 2.67 Å", "Fe3 and Fe8": "6 Fe at 2.49 to 2.73 Å and 6 Ge at 2.51 to 2.85 Å", "Fe4 and Fe5": "6 Ge at 2.49 to 2.79 Å and 5 Fe at 2.50 to 2.64 Å", "Fe6": "5 Fe at 2.49 to 2.64 Å and 6 Ge at 2.53 to 2.81 Å", "Fe10": "6 Fe at 2.47 to 2.65 Å and 6 Ge at 2.54 to 2.93 Å", "Ge1 and Ge7": "9 Fe at 2.46 to 2.74 Å", "Ge2": "10 Fe at 2.45 to 2.71 Å", "Ge3, Ge4 and Ge5": "9 Fe at 2.40 to 2.93 Å", "Ge6": "8 Fe at 2.44 to 2.79 Å"}, "shortest_distances_of_other_pairs_Å": {"Ge–Ge": 2.95}, "lowest_mixture_of_other_formulas": [{"formula": "Fe3Ge", "space_group": "Pm-3m", "share_of_atoms": 0.817, "formation_energy_eV_per_atom": -0.075, "structure_is_from": "the Materials Project"}, {"formula": "Ge", "share_of_atoms": 0.183}], "energy_above_that_mixture_meV_per_atom": 64}, "notes_on_the_results": {"notes": ["The relaxed crystal is itself among the listed phases, one built by analogy with a form of Ni₁₉Ge₁₂."]}, "run_times": {"relaxation_and_ground_state": ["The learned potential PET-OMat, first guess at the structure, which DFT may not use (31 atoms): 8 s on 4 vCPUs (AMD EPYC).", "r²SCAN single point, 61 runs: from 16 s (31 atoms, 75 k-points, light settings) to 14 min (124 atoms, 60 k-points, spin-polarised) on 16 vCPUs, summing to 64 min.", "r²SCAN relaxation, 6 runs (spin-polarised): from 2.2 min (31 atoms, 96 k-points, 8 steps) to 6.6 min (124 atoms, 24 k-points, 7 steps) on 16 vCPUs (AMD EPYC), summing to 21 min.", "r²SCAN single point with band energies (31 atoms, 245 k-points, bands at 179 k-points, spin-polarised): 4.0 min on 16 vCPUs (AMD EPYC).", "Together these used 24 vCPU-hours."]}}